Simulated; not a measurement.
{"formula": "Ba3In2O6", "space_group": "I4/mmm", "property": "lattice thermal conductivity", "of": {"temperature_K": 600}, "method": {"name": "the phonons' Boltzmann equation with three-phonon, four-phonon and isotope scattering, and wave-like tunnelling between branches, on forces from r²SCAN", "program": "The DFT code, phono3py 4.13 and FourPhonon 1.3, with our own scripts for the force constants", "known_error": "In our tests near 300 K, some in PBEsol, crystals that were too anharmonic for this method or had imaginary modes came out at 0.3 to 4 times the measured value."}, "notes": ["Wavevectors q are in the reciprocal axes of the conventional cell.", "The remaining notes are on the crystal's structure and ground state.", "The gap of an oxide of Zn, Cd, In or tetravalent Sn in r²SCAN is often half the real one."], "caution": "Some of these results are doubtful; see the notes after them.", "structure": {"cell": {"a": 4.203, "c": 21.652}, "sites": [["Ba", "2a", 0, 0, 0], ["Ba", "4e", 0, 0, 0.1831], ["In", "4e", 0, 0, 0.3977], ["O", "4e", 0, 0, 0.3016], ["O", "8g", 0, 0.5, 0.084]], "relaxed_in": "r²SCAN", "starting_structure": "a measured one from the Crystallography Open Database"}, "values": {"conductivity_W_per_m_K": null}, "ground_state": {"method": "r²SCAN", "program": "dft", "energy_above_hull_meV_per_atom": 0, "magnetic_order": "none"}, "notes_on_the_results": {"notes": ["The conductivity isn't settled, since at 600 K the calculated widths of its phonons are on average 13.8% of their frequencies, and we trust this perturbation theory only up to 8%. Without four-phonon scattering, whose calculated rates are unsure once they are so high, the mean width would be 7.2%. The fitted force constants give no imaginary phonon.", "The solution itself came to 1.35 W/(m K), as a mean over directions. That and the figures below may be far off, and count as no values. In our tests, crystals that were too anharmonic mostly came out at 0.4 to 0.9 times their measured conductivities, but CuI at 4 times. The force constants were fitted to the forces in 80 randomly displaced supercells, with Born charges found by perturbation theory with r²SCAN.", "By direction, the solution came to 1.45 W/(m K) in the plane of a and b, and 1.16 along c.", "The heat capacity is 2.29 MJ/(m³ K). In displacements as large as classical thermal motion's, the cubic forces are 26% of the harmonic ones. The strongest bonds set that figure, which says little of a loosely held atom. Over all the modes, most of which carry little heat, the phonons' widths are on average 13.8% of their frequencies, and would be 7.2% without four-phonon scattering. Four-phonon collisions make 28% of the scattering of those that carry the heat.", "Half of the heat is carried by phonons below 54 cm⁻¹, and nine tenths below 408, in a spectrum that reaches 639. Half is carried by free paths of over 4.0 nm, in modes that hold 1.5% of the heat capacity. Half is carried by phonons that are faster than 2.4 km/s, and half by those that live longer than 1.8 ps. These medians follow whichever modes still carry the heat, so more scattering can raise them.", "By frequency, in steps of 50 cm⁻¹ from zero, the shares of the heat are 46, 19, 8, 4, 6, 3, 1, 2, 4 and 4%, with 4% above 500. By branch, counted from the lowest at each wavevector, the first 6 carry 19, 23, 14, 2, 2 and 0%, and the other 27 together 39%.", "These are the 8 modes with the largest shares of the heat on this mesh of 726 wavevectors, each with its number of equivalent wavevectors, its frequency, speed and lifetime, and their joint share: branch 3 at q = (1/11, 0, 1/3), ×8, 41 cm⁻¹, 4.5 km/s, 4.7 ps, 4.1%; branch 2 at q = (1/11, 0, 0), ×4, 23 cm⁻¹, 3.0 km/s, 14 ps, 3.7%; branch 2 at q = (1/11, 0, 1/3), ×8, 26 cm⁻¹, 2.9 km/s, 10 ps, 3.7%; branch 3 at q = (0, 0, 1/3), ×2, 25 cm⁻¹, 4.9 km/s, 15 ps, 3.0%; branch 1 at q = (1/11, 0, 0), ×4, 18 cm⁻¹, 2.5 km/s, 16 ps, 3.0%; branch 3 at q = (1/11, 0, 0), ×4, 34 cm⁻¹, 4.4 km/s, 5.3 ps, 3.0%; branch 1 at q = (1/11, 0, 1/3), ×8, 23 cm⁻¹, 2.5 km/s, 8.6 ps, 2.3%; branch 2 at q = (1/11, 1/11, 1/3), ×8, 31 cm⁻¹, 2.6 km/s, 7.4 ps, 2.0%. The modes nearest Γ also stand for the longer waves that the mesh misses, so their shares, and those of the lowest frequencies, depend on the mesh. The four-phonon rates are sampled at random, so the lifetime and share of a mode that is scattered mostly that way can be far off.", "It would be 34% higher without four-phonon scattering, the same with one isotope of each element, and the same by relaxation times, which treat every collision as resisting the flow. Tunnelling between modes gives 34% of it, or 0.47 W/(m K), which is left out of the shares of the heat above. Tunnelling isn't calculated again for any figure in grains, with one isotope or without four-phonon scattering. Our own correction for the longest sound waves, which phono3py's mesh samples poorly, gives 8% of the conductivity. In grains of 100 nm, whose walls scatter every phonon, it is 1.24 W/(m K), or 92% as much.", "At 600 K its phonons are strongly damped. Heat then also shifts their frequencies, which is left out, and can change the value by a third or more.", "A separate calculation of its harmonic spectrum, by frozen waves, found no imaginary mode at its own wavevectors."]}, "run_times": {"this_property": ["Drawing of randomly displaced supercells: 1 s on 4 vCPUs (AMD EPYC).", "r²SCAN single point, 54 runs: from 8 s (33 atoms, 16 k-points) to 40 s (55 atoms, 18 k-points) on 16 vCPUs, summing to 14 min.", "r²SCAN single point, 30 runs: from 15 s (33 atoms, 12 k-points) to 33 s (44 atoms, 8 k-points) on 4 vCPUs (AMD EPYC), summing to 11 min.", "r²SCAN DFPT permittivity and Born charges with their ground state (11 atoms, 100 k-points, 240-point k-mesh for the field's response in a reduced basis): 1.8 min on 16 vCPUs (AMD EPYC).", "phono3py and FourPhonon, phonon Boltzmann transport with three-phonon scattering and randomly sampled four-phonon processes, after a fit of force constants to given forces (11 atoms, 726 three-phonon q-points): 2.7 min on 16 vCPUs (AMD EPYC).", "Together these used 5.6 vCPU-hours."]}}